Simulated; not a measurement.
{"formula": "Ti6TaIr5", "space_group": "Immm", "property": "Mössbauer parameters", "of": {"nucleus": "193Ir"}, "method": {"name": "r²SCAN", "program": "dft", "known_error": "These runs use's own PAW data, which differ from the ground state's."}, "notes": ["Spin–orbit coupling is left out, which can move the gradients at and beside Ta and Ir. In our tests it moved some heavy elements' by next to nothing, and Bi's in Bi₂Se₃ by over half."], "structure": {"cell": {"a": 4.317, "b": 6.471, "c": 12.962}, "sites": [["Ti", "4g", 0, 0.2488, 0], ["Ti", "8l", 0, 0.2516, 0.3326], ["Ta", "2b", 0, 0.5, 0.5], ["Ir", "2c", 0.5, 0.5, 0], ["Ir", "4i", 0, 0, 0.172], ["Ir", "4j", 0.5, 0, 0.3358]], "relaxed_in": "r²SCAN", "starting_structure": "a guess, made by putting other elements into a known structure and scaling its cell"}, "values": {"sites": {"Ir1": {"isomer_shift_mm_per_s": 1.21, "quadrupole_splitting_mm_per_s": -2.24, "Vzz_1e21_V_per_m2": -14.5, "asymmetry": 0.15, "Vzz_axis": "along b"}, "Ir2": {"isomer_shift_mm_per_s": 1.53, "quadrupole_splitting_mm_per_s": 2.4, "Vzz_1e21_V_per_m2": 15.6, "asymmetry": 0.02, "Vzz_axis": "along b"}, "Ir3": {"isomer_shift_mm_per_s": 1.36, "quadrupole_splitting_mm_per_s": 1.21, "Vzz_1e21_V_per_m2": 7.86, "asymmetry": 0.05, "Vzz_axis": "along b"}}, "mean_isomer_shift_mm_per_s": 1.4}, "ground_state": {"method": "r²SCAN", "program": "dft", "energy_above_hull_meV_per_atom": 19, "magnetic_order": "none"}, "notes_on_the_results": {"notes": ["The parameters are for atoms at rest. Velocities are for the γ ray of 73 keV. The splitting has the sign of eQVzz, for the ground level's tabulated quadrupole moment Q of +751 mb (Stone, IAEA, INDC(NDS)-0833, 2021). A site's number counts its element's sites in the structure's order.", "By Löwdin's projections in the DFT code, Ir1's d orbitals hold 7.95 electrons, and dxy + dx²−y² − (dxz + dyz)/2 − dz² is 0.00, with z along the axis of Vzz; Ir2's d orbitals hold 7.97 electrons, and dxy + dx²−y² − (dxz + dyz)/2 − dz² is −0.07, with z along the axis of Vzz; Ir3's d orbitals hold 8.02 electrons, and dxy + dx²−y² − (dxz + dyz)/2 − dz² is −0.09, with z along the axis of Vzz. These counts move charge from anions to cations, so they compare only between sites with like neighbours, and to about 0.03 electron. A positive imbalance makes Vzz more positive, but uneven p orbitals, which aren't counted, often outweigh it.", "The isomer shift is against Ir metal, from the density at the nucleus by a straight line that is fitted to the measured shifts of 7 sites. So few sites make the known error itself unsure, and five of them are complex ions, which we calculated in salts of our own choice."]}, "run_times": {"this_property": ["r²SCAN single point with electric field gradients (12 atoms, 1,024 k-points): 3.9 min on 4 vCPUs (Intel Xeon).", "r²SCAN single point with electric field gradients on a coarser k-mesh as a check (12 atoms, 480 k-points): 48 s on 4 vCPUs (Intel Xeon).", "r²SCAN single point (12 atoms, 480 k-points): 55 s on 4 vCPUs (Intel Xeon).", "Together these used 22 vCPU-minutes."]}}